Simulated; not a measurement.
{"formula": "Ra4PoI5", "space_group": "Immm", "property": "relaxed structure and formation energy", "method": {"name": "r²SCAN+rVV10", "program": "our DFT code", "known_error": "On compounds with a large volume per atom in our tests, it missed measured formation enthalpies by 0.06 eV per atom and volumes by 1.7% on average."}, "notes": ["DFT took every step of the relaxation. No distortion of lower symmetry was looked for, except any that an order of spins or orbitals brings, so the crystal may be unstable against one.", "The values with spin–orbit coupling rest on a further run, with no atom moved. All the others leave it out. In our tests on six compounds, our DFT code and VASP differed by 0.01 eV per atom on average in the coupling's effect on the formation energy.", "The hull is built from a list of measured and predicted phases of these elements, in the same method. Most of those were relaxed by a learned potential and then loosely by DFT, which in a few left the potential's cell as it was.", "Without spin–orbit coupling, which lowers free atoms of Tl, Pb, Bi and Po, the cohesive energy is too high.", "The density takes Po's mass number as 209.", "The states at the Fermi level are averaged over about 0.1 eV.", "A label such as Ra1 counts that element's sites, in the structure's order.", "Nearly all the compounds of Po and Ra from which the hull is built are copies of like elements' compounds, so a missing competing phase is likelier than usual.", "Polonium and radium have no stable isotopes, so this crystal is radioactive."], "caution": "Some of these results are doubtful; see the notes after them.", "values": {"formation_energy_eV_per_atom": -1.81, "energy_above_hull_meV_per_atom": 89, "cohesive_energy_eV_per_atom": 3.45, "band_gap_eV": 0.0, "states_at_fermi_level_per_eV_per_atom": 0.35, "unenhanced_sommerfeld_coefficient_mJ_per_K2_per_mol_of_atoms": 0.82, "density_g_per_cm3": 5.65, "volume_Å3_per_atom": 51.34, "magnetic_order": "none", "formation_energy_with_spin_orbit_eV_per_atom": -1.778, "band_gap_with_spin_orbit_eV": 0.0, "states_at_fermi_level_with_spin_orbit_per_eV_per_atom": 0.35, "dimensions_of_bonding": 3, "is_polar": false, "nearest_neighbours_Å": {"Ra–I": 3.52, "Ra–Po": 3.57}, "neighbours": {"Ra1": "4 I (2 at 3.52 and 2 at 3.56 Å) and 2 Po at 3.57 Å [RaI₄, with angles of 89, 99 and 177°]", "Ra2": "6 I (4 at 3.63 and 2 at 3.69 Å) and 1 Po at 3.73 Å [distorted RaI₆ trigonal prism]", "Po": "6 Ra (4 at 3.57 and 2 at 3.73 Å) [octahedron, angles 82 to 98°]", "I1": "4 Ra at 3.56 Å", "I2": "4 Ra (1 at 3.52, 2 at 3.63 and 1 at 3.69 Å)"}, "lowest_mixture_of_other_formulas": [{"formula": "RaI2", "space_group": "Pnma", "share_of_atoms": 0.75, "formation_energy_eV_per_atom": -2.064, "structure_is_by_analogy": true}, {"formula": "RaPo", "space_group": "Fm-3m", "share_of_atoms": 0.2, "formation_energy_eV_per_atom": -1.755, "structure_is_by_analogy": true}, {"formula": "Ra", "share_of_atoms": 0.05}], "energy_above_that_mixture_meV_per_atom": 89}, "structure": {"cell": {"a": 5.404, "b": 9.319, "c": 20.389}, "sites": [["Ra", "4g", 0, 0.2492, 0], ["Ra", "4i", 0, 0, 0.3169], ["Po", "2c", 0.5, 0.5, 0], ["I", "2b", 0, 0.5, 0.5], ["I", "8l", 0, 0.2401, 0.1727]], "relaxed_in": "r²SCAN+rVV10", "before_relaxation": {"source": "a guess, made by putting other elements into another crystal's structure, with its cell estimated from like compounds, by learned potentials and a fit to DFT's volumes", "space_group": "C2/m", "cell": {"a": 22.629, "b": 5.223, "c": 10.045, "beta": 106.52}, "sites": [["Ra", "4i", 0.1666, 0, 0.0795], ["Ra", "4i", 0.4949, 0, 0.7511], ["Po", "2a", 0, 0, 0], ["I", "2c", 0, 0, 0.5], ["I", "4i", 0.3322, 0, 0.6808], ["I", "4i", 0.3351, 0, 0.1726]]}}, "notes_on_the_results": {"notes": ["The crystal's relaxation began in space group C2/m with 10 atoms in the primitive cell, and ended within 0.03 Å of the higher symmetry of space group Immm.", "Through its 4 I, Ra1 shares an edge with 1 Ra, and corners with 10 Ra (Ra–I–Ra 92 to 180°). Through its 6 I, Ra2 shares edges with 6 Ra, and corners with 6 Ra (Ra–I–Ra 92 to 144°). That count leaves out Po.", "Started from a learned potential's guess instead, DFT relaxes the crystal into another form, which isn't clearly lower.", "The formation energy is relative to bcc Ra, simple cubic Po and solid I₂.", "Another structure of this formula, one built by analogy with a form of Ba₄TeI₅, in space group C2/m, is level with the crystal, and has nearly the same volume.", "No moments survive from a start with parallel spins."]}, "run_times": {"relaxation_and_ground_state": ["The learned potential PET-MAD, first guess at the structure, which DFT may not use (10 atoms): 14 s on 4 vCPUs (AMD EPYC).", "Our DFT code, r²SCAN+rVV10 single point, 4 runs (10 atoms): from 56 s (48 k-points, light settings) to 3.5 min (20 k-points, spin-polarised) on 4 vCPUs (Intel Xeon), summing to 7.8 min.", "Our DFT code, r²SCAN+rVV10 single point, 12 runs (spin-polarised, light settings): from 37 s (10 atoms, 48 k-points) to 2.0 min (20 atoms, 24 k-points) on 16 vCPUs, summing to 14 min.", "Our DFT code, r²SCAN+rVV10 relaxation, 9 runs (10 atoms): from 51 s (36 k-points, 2 steps) to 20 min (80 k-points, spin-polarised, 19 steps) on 16 vCPUs, summing to 71 min.", "Our DFT code, r²SCAN+rVV10 single point with band energies (10 atoms, 96 k-points, bands at 112 k-points): 76 s on 16 vCPUs (Intel Xeon).", "Our DFT code, r²SCAN+rVV10 single point with density of states (10 atoms, 48 k-points, 384-point k-mesh for the density of states): 49 s on 16 vCPUs (Intel Xeon).", "Our DFT code, r²SCAN+rVV10+SOC single point with density of states (10 atoms, 48 k-points, 384-point k-mesh for the density of states): 17 min on 16 vCPUs (Intel Xeon).", "Together these used 28 vCPU-hours."]}}